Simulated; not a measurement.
{"series": "Exchange of hydroxide, oxide or water for C₂H₂O₄, to give M(IV) with 2 × oxalate, at a net charge of 0", "what_changes": "the element M", "about": "These values are gathered from the members' own records, and the series may have further members that aren't given here. A pair of members is compared in the methods that have both. The methods disagree on it if two put it in opposite orders, each by more than any stated margin, and it's otherwise too close to tell if one is within that margin. Signs are counted likewise. A percentage is null where the mean size is within the margin. Agreement between methods doesn't show that they're right.", "quantities": [{"quantity": "log₁₀ K of exchange, with 12 outer waters", "methods_and_checks": ["Single points in def2-TZVPD and SMD water, with any CCSD(T) in a local approximation (DLPNO) and near its basis limit, on B3LYP-D4's structures and vibrations of the lowest forms that a learned potential proposed, at 25 °C. Any CCSD(T) has ωB97M-V's outer waters. All methods share their arrangements, which scatter by about 6 kJ/mol a solute, so small differences between members may be chance. We found too few measured constants of this sort to check it. As a rough guide, this is the check of our binding constants. Against 553 binding constants that were measured, or follow from measured constants, ωB97M-V's values with 12 outer waters were 2.5 powers of ten off on average (50% of their mean size), with a mean error of +1.8.", {"for": ["Ti"], "about": "The local approximation can err more for a metal's oxo ions than for other species. On seven such reactions it was within 0.04 eV of canonical CCSD(T) for four, and off by 1.0, 2.2 and 2.3 powers of ten for the rest, the last being for HMnO₄'s pKa with no outer waters, which it puts at −2.0 against the canonical −4.3 (about 50% off)."}], "members": [{"member": "Si", "note": "[Si(C₂HO₄)(OH)₃(H₂O)] + C₂H₂O₄ ⇌ [Si(C₂O₄)₂(H₂O)₂] + 2 H₂O.", "ωB97M-V": 8.0, "PBE0-D3(BJ)": 9.6, "r²SCAN-D4": 7.9, "CCSD(T)": 8.8}, {"member": "Ti", "note": "[Ti(C₂O₄)(OH)₂(H₂O)₂] + C₂H₂O₄ ⇌ [Ti(C₂O₄)₂(H₂O)₃] + H₂O.", "ωB97M-V": 1.8, "PBE0-D3(BJ)": 2.2, "r²SCAN-D4": 3.6, "CCSD(T)": 4.9}, {"member": "Ge", "note": "[Ge(C₂O₄)(OH)₂(H₂O)₂] + C₂H₂O₄ ⇌ [Ge(C₂O₄)₂(H₂O)₂] + 2 H₂O.", "ωB97M-V": 5.9, "PBE0-D3(BJ)": 7.2, "r²SCAN-D4": 5.8, "CCSD(T)": 7.0}, {"member": "Zr", "note": "[Zr(C₂O₄)(OH)₂(H₂O)₃] + C₂H₂O₄ ⇌ [Zr(C₂O₄)₂(H₂O)₄] + H₂O.", "ωB97M-V": 10.1, "PBE0-D3(BJ)": 9.7, "r²SCAN-D4": 8.6}, {"member": "Sn", "note": "[Sn(C₂O₄)(OH)₂(H₂O)₂] + C₂H₂O₄ ⇌ [Sn(C₂O₄)₂(H₂O)₂] + 2 H₂O.", "ωB97M-V": 4.0, "PBE0-D3(BJ)": 5.3, "r²SCAN-D4": 3.6, "CCSD(T)": 5.1}, {"member": "Hf", "note": "[Hf(C₂O₄)(OH)₂(H₂O)₃] + C₂H₂O₄ ⇌ [Hf(C₂O₄)₂(H₂O)₄] + H₂O.", "ωB97M-V": 12.7, "PBE0-D3(BJ)": 11.0, "r²SCAN-D4": 10.8}], "agreement": {"margin": 0.5, "all methods": {"on_each_member's_sign": {"agree": 6, "disagree": 0}, "on_each_pair's_order": {"agree": 13, "disagree": 0, "too_close_to_tell": 2}}, "PBE0-D3(BJ) against ωB97M-V": {"on_each_member's_sign": {"agree": 6, "disagree": 0}, "on_each_pair's_order": {"agree": 14, "disagree": 0, "too_close_to_tell": 1}, "mean_difference": 0.417, "mean_absolute_difference_as_percent_of_the_mean_size": 15.8, "mean_absolute_difference_in_changes_between_members_as_percent_of_their_mean_size": 30.0}, "r²SCAN-D4 against ωB97M-V": {"on_each_member's_sign": {"agree": 6, "disagree": 0}, "on_each_pair's_order": {"agree": 14, "disagree": 0, "too_close_to_tell": 1}, "mean_difference": -0.367, "mean_absolute_difference_as_percent_of_the_mean_size": 13.6, "mean_absolute_difference_in_changes_between_members_as_percent_of_their_mean_size": 30.7}, "CCSD(T) against ωB97M-V": {"on_each_member's_sign": {"agree": 4, "disagree": 0}, "on_each_pair's_order": {"agree": 5, "disagree": 0, "too_close_to_tell": 1}, "mean_difference": 1.53, "mean_absolute_difference_as_percent_of_the_mean_size": 31.0, "mean_absolute_difference_in_changes_between_members_as_percent_of_their_mean_size": 33.7}}}, {"quantity": "log₁₀ K of exchange, with no outer waters", "methods_and_checks": ["Single points in def2-TZVPD and SMD water, with any CCSD(T) in a local approximation (DLPNO) and near its basis limit, on B3LYP-D4's structures and vibrations of the lowest forms that a learned potential proposed, at 25 °C. Each species' form was chosen by ωB97M-V, allowing for outer waters, and so needn't be its lowest without them, or in another method. We found too few measured constants of this sort to check it. As a rough guide, this is the check of our binding constants. Against 553 binding constants that were measured, or follow from measured constants, ωB97M-V's values with no outer waters were 9.3 powers of ten off on average (185% of their mean size), with a mean error of +9.3.", {"for": ["Ti"], "about": "The local approximation can err more for a metal's oxo ions than for other species. On seven such reactions it was within 0.04 eV of canonical CCSD(T) for four, and off by 1.0, 2.2 and 2.3 powers of ten for the rest, the last being for HMnO₄'s pKa with no outer waters, which it puts at −2.0 against the canonical −4.3 (about 50% off)."}]}, {"quantity": "the product's shortest bond from the centre to that ligand, in Å", "methods_and_checks": ["B3LYP-D4 in C-PCM water, with no outer waters. Each species' form was chosen by ωB97M-V, allowing for outer waters, and so needn't be its lowest without them, or in another method."], "members": [{"member": "Si", "note": "In [Si(C₂O₄)₂(H₂O)₂].", "B3LYP-D4": 1.737}, {"member": "Ti", "note": "In [Ti(C₂O₄)₂(H₂O)₃].", "B3LYP-D4": 1.907}, {"member": "Ge", "note": "In [Ge(C₂O₄)₂(H₂O)₂].", "B3LYP-D4": 1.865}, {"member": "Zr", "note": "In [Zr(C₂O₄)₂(H₂O)₄].", "B3LYP-D4": 2.138}, {"member": "Sn", "note": "In [Sn(C₂O₄)₂(H₂O)₂].", "B3LYP-D4": 2.055}, {"member": "Hf", "note": "In [Hf(C₂O₄)₂(H₂O)₄].", "B3LYP-D4": 2.14}]}]}